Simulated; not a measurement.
{"formula": "Rb3AlO3", "space_group": "C2/m", "property": "quasiparticle band gap", "method": {"name": "G₀W₀ from r²SCAN, without phonons or spin–orbit coupling, but for the values that name the coupling", "program": "dft", "known_error": "In our tests on 25 oxides such as SnO₂, CaO and LaAlO₃, G₀W₀ from r²SCAN missed 12 measured band gaps by 0.4 eV on average, either way, and lay 0.3 above 13 edges of absorption."}, "notes": ["For the gap with spin–orbit coupling, each band edge is moved as the coupling moves it in r²SCAN.", "Excitons absorb light below this gap: by some tens of meV in a covalent semiconductor, by up to several tenths of an eV in an oxide, and by 1 to 4 eV where molecular ions or separate groups, such as NO₂⁻ or VO₄³⁻, hold them.", "The DFT code gives the quasiparticle levels, and our own scripts extrapolate them in plane waves and k-points and interpolate them onto a denser mesh of k-points.", "Coordinates of k are in the reciprocal axes of the conventional cell."], "caution": "Some of these results are doubtful; see the notes after them.", "values": {"band_gap_eV": 5.43, "gap_type": "direct, or nearly so", "valence_top_at": "Γ", "conduction_bottom_at": "Γ", "least_direct_gap_eV": 5.43, "numerical_error_eV": 0.1, "quasiparticle_weight_at_valence_top": 0.77, "quasiparticle_weight_at_conduction_bottom": 0.86, "gap_between_the_same_states_in_r²SCAN_eV": 3.42, "gap_between_the_same_states_with_bare_exchange_eV": 12.1, "band_gap_with_spin_orbit_eV": 5.43, "least_direct_gap_with_spin_orbit_eV": 5.43}, "structure": {"cell": {"a": 7.27, "b": 11.414, "c": 6.773, "beta": 104.38}, "sites": [["Rb", "4g", 0, 0.1974, 0], ["Rb", "4h", 0, 0.268, 0.5], ["Rb", "4i", 0.3701, 0, 0.1528], ["Al", "4i", 0.1566, 0, 0.6457], ["O", "4i", 0.0979, 0, 0.3662], ["O", "8j", 0.226, 0.3735, 0.2387]], "relaxed_in": "r²SCAN", "starting_structure": "a calculated one from the Materials Project"}, "ground_state": {"method": "r²SCAN", "program": "dft", "energy_above_hull_meV_per_atom": 0, "band_gap_eV": 3.42, "magnetic_order": "none"}, "notes_on_the_results": {"notes": ["Other k-points, in another valley or along a flat band, lie so near an edge in energy that whether the gap is direct is too close to tell. Taken at face value, the valence band is 0.05 eV lower at the zone-boundary point k = (0, 1, 0.5) than at Γ.", "On 24 k-points, with the screening and the empty bands cut off at 100 eV, G₀W₀'s gap is an unconverged 4.83 eV. Extrapolating the mesh, from 8 and 24 points, changes that by −0.01 eV. Extrapolating the basis, by runs with harder PAW files and cutoffs of up to 260 eV on a coarser mesh, and by a remainder that is fitted to higher cutoffs in small cells, changes it by +0.60 eV. The numerical error is about ±0.10 eV, mostly from the basis.", "Spin–orbit coupling changes r²SCAN's gap by under 0.02 eV.", "The remaining notes are on the crystal's structure and ground state.", "Learned potentials relaxed some other structures of this formula and put them higher, and DFT didn't calculate them, so one may still be lower."]}, "run_times": {"this_property": ["G₀W₀@r²SCAN quasiparticle energies with their ground state, 4 runs (14 atoms): from 9 s (3 k-points, 666 bands, 100 eV screening cutoff) to 36 s (3 k-points, 1,366 bands, 165 eV screening cutoff) on 4 vCPUs (AMD EPYC), summing to 94 s.", "G₀W₀@r²SCAN quasiparticle energies with their ground state, 2 runs (14 atoms): 18 s (24 k-points, 666 bands, 100 eV screening cutoff) and 38 s (3 k-points, 2,647 bands, 260 eV screening cutoff) on 16 vCPUs (AMD EPYC).", "r²SCAN single point with band energies (14 atoms, 32 k-points, bands at 6 k-points): 9 s on 4 vCPUs (AMD EPYC).", "r²SCAN+SOC single point with band energies (14 atoms, 32 k-points, with a search for the band edges over many further k-points): 14 s on 16 vCPUs (AMD EPYC).", "Together these used 26 vCPU-minutes."]}}